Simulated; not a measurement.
{"formula": "CeFe4P12", "space_group": "Im-3", "property": "the elastic constants, and the bulk, shear and Young's moduli", "method": {"name": "small strains, starting from the crystal as relaxed in PBEsol", "program": "our DFT code", "run_in": "PBEsol", "as_run": ["Our DFT code strained the relaxed crystal, in PBEsol."], "in_general": "The cell is strained slightly along each independent direction, its atoms are relaxed, and the elastic constants are read from the stresses, in the ground state's own method and magnetic order. The moduli are Hill's means for a dense polycrystal at 0 K. They say how a perfect crystal gives at first, and nothing of when it yields or breaks. Our DFT code, VASP or ABINIT gives the forces and stresses, and our own scripts fit the constants to them. Outside our DFT code they also relax the atoms, and they correct VASP's stress for its cutoff."}, "notes": ["Our DFT code strained the relaxed crystal, in PBEsol."], "values": {"bulk_modulus_in_GPa": 178, "shear_modulus_in_GPa": 143, "Young's_modulus_in_GPa": 338}, "structure": {"cell": {"a": 7.703}, "sites": [["Ce", "2a", 0, 0, 0], ["Fe", "8c", 0.25, 0.25, 0.25], ["P", "24g", 0, 0.1527, 0.3503]], "relaxed_in": "PBEsol", "starting_structure": "a calculated one from the Materials Project"}, "notes_on_the_results": {"notes": ["Elastic constants in GPa (atoms relaxed under strains of about 1%): C₁₁ = 385, C₁₂ = 74.6, C₄₄ = 135.", "A polycrystal, by Hill's mean: bulk modulus 178 GPa, shear modulus 143 GPa, Young's modulus 338 GPa, Poisson's ratio 0.18."]}, "run_times": {"this_calculation": ["Our DFT code, PBEsol relaxation in a fixed cell for the elastic constants, 2 runs (17 atoms, 10×10×10 k-mesh, 4 steps): 82 s to 2.6 min each on 16 vCPUs."]}}